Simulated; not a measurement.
{"formula": "Sb4Te2S", "space_group": "R-3m", "property": "surface energy and work function", "of": {"face": "(0 0 0 1)", "terminations": ["Sb, with Sb at 1.57 Å beneath it as cut", "Te, with Sb at 1.73 Å beneath it as cut"]}, "method": {"name": "r²SCAN+rVV10 on a slab", "program": "dft", "known_error": "In our r²SCAN tests, work functions were 0.2 eV too low on average and up to 0.7 (37 faces of 16 crystals), and five elements' mean surface energies within 21% of measurement; compounds' are untested."}, "notes": ["The surface stress is rough: in our test on one face of a metal, it went from 0.8 to 1.9 N/m with the mesh and the thickness.", "Layers, chains or molecules can stay where the learned potential left them, with forces under the limit, so the outer atoms' moves are unsure.", "The cut breaks no bond between nearest neighbours.", "The slab's two sides differ, so its energy and stress are their means, and any pair of numbers is in the order of the terminations.", "The slab is bare and stoichiometric. A learned potential (PET-OMat) chose its cut and starting positions, from which r²SCAN+rVV10 relaxed it, with its middle held. A reconstruction may have been missed, and no other thickness was tried.", "The values leave out spin–orbit coupling.", "The remaining notes are on the crystal's structure and ground state.", "The ground state's two gaps alone don't show whether spin–orbit coupling has inverted the bands."], "caution": "Some of these results are doubtful; see the notes after them.", "structure": {"cell": {"a": 4.193, "c": 41.945}, "sites": [["Sb", "6c", 0, 0, 0.1479], ["Sb", "6c", 0, 0, 0.2944], ["Te", "6c", 0, 0, 0.4135], ["S", "3a", 0, 0, 0]], "relaxed_in": "r²SCAN+rVV10", "starting_structure": "a calculated one, made by putting other elements into a structure from the Materials Project or the Crystallography Open Database and relaxing it with the learned potential PET-OMat", "slab": {"atoms": 7, "thickness_A": 14.0, "surface_cell": {"a": 4.19, "b": 4.19, "gamma": 120.0}}}, "values": {"mean_surface_energy_J_per_m2": 0.18, "cleavage_energy_meV_per_A2": 22.4, "work_function_eV": null, "mean_tensile_surface_stress_averaged_over_directions_N_per_m": 0.6, "outer_atoms_move_out_from_slab_middle_A": [{"Sb": 0.06}, {"Te": 0.0}]}, "ground_state": {"method": "r²SCAN+rVV10", "program": "dft", "energy_above_hull_meV_per_atom": 15, "magnetic_order": "none"}, "notes_on_the_results": {"notes": ["The crystal has next to no gap, but the slab has one of 0.57 eV, and its Fermi level is taken at the middle of that. So its levels are unreliable, and aren't given as values.", "The remaining notes are on the crystal's structure and ground state.", "The ground state's bands, in r²SCAN+rVV10, touch or overlap only slightly, and that functional can close a real gap."]}, "run_times": {"this_property": ["The learned potential PET-OMat, first guess at the structure, which DFT may not use (7 atoms): 15 s on 4 vCPUs (AMD EPYC).", "The learned potential PET-OMat, screening and relaxations of candidate slabs (at most 128 atoms, 15 faces): 5.8 min on 16 vCPUs (AMD EPYC).", "r²SCAN+rVV10 relaxation in a fixed cell (7 atoms, 81 k-points, cell with vacuum, 6 steps): 11 s on 16 vCPUs (AMD EPYC).", "r²SCAN+rVV10 single point (7 atoms, 169 k-points, cell with vacuum): 16 s on 4 vCPUs (AMD EPYC).", "r²SCAN+rVV10 single point (7 atoms, 845 k-points): 14 s on 16 vCPUs (AMD EPYC).", "r²SCAN+rVV10 single point with band energies (7 atoms, 169 k-points, bands at 16 k-points, cell with vacuum): 20 s on 4 vCPUs (AMD EPYC).", "Together these used 1.7 vCPU-hours."]}}